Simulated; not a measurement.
{"formula": "HfTaMnFe", "space_group": "F-43m", "property": "Mössbauer parameters", "of": {"nucleus": "57Fe"}, "method": {"name": "r²SCAN", "program": "dft", "known_error": "In our tests its isomer shifts missed 37 measured ones by 0.07 mm/s on average, and its splittings were typically a quarter off, but far more in FeSi, FeP and FeSe and where d orbitals are nearly degenerate."}, "notes": ["The parameters are for atoms at rest. Velocities are for the γ ray of 14.41 keV.", "The isomer shift is against α-iron, at room temperature, from the density at the nucleus by a straight line that is fitted to the measured shifts of 37 sites.", "The values leave out spin–orbit coupling.", "The remaining notes are on the crystal's structure and ground state.", "r²SCAN puts the magnetic metals Cr, Fe and Co too low in energy beside many of their compounds, so one that has been made can seem unstable, most of all where that element is among its competing phases."], "structure": {"cell": {"a": 6.162}, "sites": [["Hf", "4a", 0, 0, 0], ["Ta", "4b", 0.5, 0.5, 0.5], ["Mn", "4c", 0.25, 0.25, 0.25], ["Fe", "4d", 0.75, 0.75, 0.75]], "relaxed_in": "r²SCAN", "starting_structure": "a calculated one from the Alexandria database"}, "values": {"sites": {"Fe": {"isomer_shift_mm_per_s": -0.19, "quadrupole_splitting_mm_per_s": 0}}}, "ground_state": {"method": "r²SCAN", "program": "dft", "energy_above_hull_meV_per_atom": 95, "magnetic_order": "none"}, "notes_on_the_results": {"notes": ["By Löwdin's projections, Fe's d orbitals hold 6.93 electrons. These counts move charge from anions to cations, so they compare only between sites with like neighbours, and to about 0.03 electron.", "The remaining notes are on the crystal's structure and ground state.", "Spin–orbit coupling takes the ground state's density of states at the Fermi level from 0.21 to 0.13 per eV per atom."]}, "run_times": {"this_property": ["r²SCAN single point with electric field gradients, 2 runs (4 atoms): 57 s (19×19×19 k-mesh) and 1.7 min (26×26×26 k-mesh) on 4 vCPUs (Intel Xeon).", "r²SCAN single point (4 atoms, 15×15×15 k-mesh): 25 s on 4 vCPUs (Intel Xeon).", "Together these used 12 vCPU-minutes."]}}